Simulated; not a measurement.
{"formula": "MgZn7Se8", "space_group": "F-43m", "property": "surface energy and band edges", "of": {"face": "(1 1 0)", "terminations": ["MgZn3Se4, with Zn4Se4 at 2.02 Å beneath it as cut", "Zn4Se4, with MgZn3Se4 at 2.02 Å beneath it as cut"]}, "method": {"name": "r²SCAN on a slab, with HSE06 for the band edges that are marked so", "program": "dft", "known_error": "In our tests on ten faces, ionisation energies were on average 0.4 eV off in HSE06 and 0.8 in r²SCAN, and up to 1.1 and 1.7 too low (MgO), and seven faces' affinities 0.3 and 0.4 eV off on average, and up to 0.9 and 1.2; the surface energy is untested."}, "notes": ["The cut breaks 7.6 Zn–Se (2.45 to 2.47 Å) and 1.1 Mg–Se (2.53 Å) bonds per nm², for the two new faces together.", "The slab's two sides differ, so its energy and stress are their means, and any pair of numbers is in the order of the terminations.", "The slab is bare and stoichiometric. A learned potential (PET-OMat) chose its cut and starting positions, from which r²SCAN relaxed it, with its middle held. A reconstruction may have been missed.", "The remaining notes are on the crystal's structure and ground state.", "The gap in r²SCAN is typically 20 to 30% too narrow, by our tests."], "structure": {"cell": {"a": 11.402}, "sites": [["Mg", "4a", 0, 0, 0], ["Zn", "4b", 0.5, 0.5, 0.5], ["Zn", "24g", 0, 0.25, 0.25], ["Se", "16e", 0.128, 0.128, 0.128], ["Se", "16e", 0.6251, 0.6251, 0.6251]], "relaxed_in": "r²SCAN", "starting_structure": "an ordered model of a disordered alloy, made by putting other elements into a structure from the Materials Project or the Crystallography Open Database and relaxing it with the learned potential PET-OMat", "slab": {"atoms": 80, "thickness_A": 20.2, "surface_cell": {"a": 8.06, "b": 11.4, "gamma": 90.0}}}, "values": {"mean_surface_energy_J_per_m2": 0.43, "ionisation_energy_eV": [5.96, 6.1], "electron_affinity_eV": [4.0, 4.15], "ionisation_energy_hse06_eV": [6.31, 6.45], "electron_affinity_hse06_eV": [3.81, 3.95], "mean_tensile_surface_stress_averaged_over_directions_N_per_m": 0.3, "outer_atoms_move_out_from_slab_middle_A": [{"Se": 0.15, "Zn": -0.51, "Mg": -0.34}, {"Se": {"least": 0.1, "greatest": 0.22}, "Zn": -0.49}]}, "ground_state": {"method": "r²SCAN", "program": "dft", "energy_above_hull_meV_per_atom": 9, "magnetic_order": "none"}, "run_times": {"this_property": ["The learned potential PET-OMat, first guess at the structure, which DFT may not use (16 atoms): 13 s on 4 vCPUs (AMD EPYC).", "The learned potential PET-OMat, screening and relaxations of candidate slabs, 4 runs (at most 128 atoms): from 60 s (1 face) to 2.3 min (7 faces) on 16 vCPUs, summing to 5.7 min.", "r²SCAN single point, 16 runs: from 16 s (16 atoms, 66 k-points) to 13 min (128 atoms, 21 k-points, cell with vacuum) on 16 vCPUs (AMD EPYC), summing to 52 min.", "r²SCAN single point, 5 runs: from 19 s (16 atoms, 36 k-points) to 58 s (16 atoms, 90 k-points) on 4 vCPUs (AMD EPYC), summing to 2.6 min.", "r²SCAN relaxation in a fixed cell, 4 runs (4 k-points, cell with vacuum): from 15 s (32 atoms, 4 steps) to 48 s (80 atoms, 4 steps) on 16 vCPUs (AMD EPYC), summing to 1.9 min.", "r²SCAN single point with band energies, 2 runs (cell with vacuum): 41 s (48 atoms, 9 k-points, bands at 11 k-points) and 3.0 min (80 atoms, 6 k-points, bands at 14 k-points) on 16 vCPUs (AMD EPYC).", "r²SCAN single point with band energies (16 atoms, 3×3×3 k-mesh, bands at 1 k-point): 11 s on 4 vCPUs (AMD EPYC).", "HSE06 single point (16 atoms, 3×3×3 k-mesh): 15 s on 16 vCPUs (AMD EPYC).", "HSE06 single point, 2 runs (4 k-points, cell with vacuum): 6.5 min (32 atoms) and 42 min (48 atoms) on 16 vCPUs (AMD EPYC).", "Together these used 30 vCPU-hours.", "These runs were for 6 cuts of its faces together."]}}